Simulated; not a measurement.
{"formula": "AgPtO2", "space_group": "P2/m", "property": "point defect", "of": {"defect": "C on O's site", "site": ["O", "2n", 0.4119, 0.5, 0.769]}, "method": {"name": "r²SCAN supercell at one k-point, searched from several starting structures in PBEsol, corrected for its size, and set against HSE06's band edges", "program": "VASP 6.6.1, with our DFT code for the band edges and the permittivity, and pydefect 0.10.1 for the correction", "known_error": "Twenty-four acceptors' levels were 0.26 eV from measured ones on average, and mostly too deep; formation energies were 0.5 eV off for Schottky and Frenkel pairs, nearly all in halides, and a like calculation of neutral oxygen vacancies was 0.8 eV off."}, "notes": ["Charges from 0 to −2 were calculated, in a supercell of 72 atoms whose images lie 10.8 Å apart. There, at one mean-value k-point, away from Γ, VASP relaxed nine defect structures with PBEsol, and then, with r²SCAN, the best at each charge that the defect held. A relaxation stops, often at its first step in the second functional, once it is predicted to gain under 4 meV more in the first or 8 meV in the second, and that gain is counted. One that runs out of steps may have up to 50 meV left. The size correction (after Kumagai and Oba) uses a static permittivity of 12.5 to 16.0 by axis. Of two sites it is on the one that is lowest at a charge of −2, by 0.46 eV in PBEsol. Its other charges were started only there, and on another site its levels may differ.", "The remaining notes are on the crystal's structure and ground state.", "r²SCAN puts Cu's and Ag's filled d levels too high, so such a compound's gap is typically 0.8 to 1.5 eV too narrow, and can close."], "caution": "Some of these results are doubtful; see the notes after them.", "structure": {"cell": {"a": 6.244, "b": 3.091, "c": 6.358, "beta": 117.71}, "sites": [["Ag", "1a", 0, 0, 0], ["Ag", "1c", 0, 0, 0.5], ["Pt", "1d", 0.5, 0, 0], ["Pt", "1h", 0.5, 0.5, 0.5], ["O", "2m", 0.2666, 0, 0.3667], ["O", "2n", 0.4119, 0.5, 0.769]], "relaxed_in": "r²SCAN", "starting_structure": "a calculated one from the Materials Project"}, "values": {"host_band_gap_eV": 1.66, "stable_charges": [0], "further_charges_may_be_stable": true, "transition_levels": [], "formation_energy_with_fermi_level_at_valence_band_top_eV": {"0": 4.07, "-1": 5.97, "-2": 8.09}, "formation_energy_with_fermi_level_in_mid_gap_eV": 4.07, "growth_for_these_energies": {"chemical_potentials_from_elements_at_0_K_eV": {"C": -2.52, "O": -0.86}, "in_equilibrium_with": ["the phases into which the crystal would decompose, in its place", "elemental Ag", "solid AgPt₃O₆ from Alexandria", "solid PtAg₇ from Alexandria", "solid Ag₂CO₃ from the Materials Project"]}}, "ground_state": {"method": "r²SCAN", "program": "our DFT code", "energy_above_hull_meV_per_atom": 23, "magnetic_order": "none"}, "notes_on_the_results": {"notes": ["Aligned by the mean electrostatic potential, HSE06's valence-band top lies 0.74 eV below r²SCAN's, and its conduction-band bottom 0.33 eV above r²SCAN's, whose gap is 0.59 eV with the supercell's settings. These values leave out spin–orbit coupling, which hardly changes the ground state's gap. Unless it is said below, a deep level stays put while those edges move, so its depth changes by that edge's shift.", "The defect is neutral at every Fermi level, with no level in the gap. No negative state was found to be stable in the gap (though the crossing (0/−1) lies only 0.25 eV inside the conduction band).", "At a charge of 0, it has 3 Pt at 1.89 to 1.95 Å, where O had 3 Pt at 2.02 Å, and lies 0.4 Å off the site.", "By these energies the crystal can't form from O₂ at 1000 K and 1 bar (−1.10 eV for O), so, of the growths that its competing phases allow, the one that needs the least of that gas is taken, whether or not it is the best. These energies put the crystal 23 meV per atom above its competing phases of other formulas, which is within the functional's error, so it is taken as level with them, which narrows the chemical potentials' range or fixes them.", "No run was made at a positive charge, since the search stops where PBEsol shows no level of the defect's own for more holes, so such a state isn't ruled out.", "At a charge of −1 and −2, where it isn't stable, the last carriers may be the band's own, which only so small a cell holds near the defect. Only the nearest neighbours are listed, so longer bonds may be left out.", "The remaining notes are on the crystal's structure and ground state.", "Learned potentials relaxed some other structures of this formula and put them higher, and DFT didn't calculate them, so one may still be lower."]}, "run_times": {"this_property": ["Our DFT code, r²SCAN single point (8 atoms, 96 k-points): 9 s on 4 vCPUs (Intel Xeon Platinum 8488C).", "Our DFT code, HSE06 single point with band energies (8 atoms, 150 k-points, bands at 5 k-points): 88 s on 16 vCPUs (AMD EPYC).", "Our DFT code, r²SCAN single point with band energies (8 atoms, 192 k-points, bands at 4 k-points): 9 s on 4 vCPUs (Intel Xeon).", "Our DFT code, r²SCAN DFPT Γ-point phonons, permittivity and Born charges with their ground state (8 atoms, 200 k-points, further k-points of its own for the field's response): 5 s on one H100 GPU.", "pydefect, finite-size charge corrections, 8 runs: 2 s each on 4 vCPUs (AMD EPYC), summing to 16 s.", "Its runs, timed or not, include those on the perfect crystal, and any on an element, but not those behind its hull of competing phases."]}}